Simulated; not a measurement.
{"formula": "CuPdTe3", "space_group": "P2_1/m", "property": "optical response and colour of a metal", "method": {"name": "r²SCAN+rVV10", "program": "dft", "known_error": "In our tests on 21 metals, its reflectance near 633 nm missed the measured one by 4 percentage points in the median, but by 19 to 28 in copper, TiN and AuAl₂, and in an earlier test by 38 in VN."}, "notes": ["The spectrum is that of independent particles, without local fields or spin–orbit coupling. The free electrons' damping isn't calculated, but taken as 0.1 eV. The transitions between bands are smeared by 0.1 eV, and their lifetimes, which would smooth peaks and dips, are left out.", "A reflectance is a flat surface's at normal incidence, and the colour is that of its mirror reflection in daylight. They and ε are means over polarisations. The film is free-standing and has that mean ε, and the sunlight is AM1.5G. The sphere is far smaller than the wavelength, and a value for a range is a mean over photon energy.", "r²SCAN+rVV10 puts the filled d bands of Cu too high, so any transitions from them begin too low, in a true metal by some tenths of an eV.", "The lowest plasmon is taken as the first energy at which ε₁ rises through zero with an ε₂ under 2, or under 5 if that zero is sharp. The strongest peak of energy loss can lie far higher. Over 8 eV ε₁ often grazes zero, so the plasmon can be many eV wide, and another zero could have counted. Its energy hasn't been tested against measurement."], "structure": {"cell": {"a": 5.299, "b": 4.082, "c": 11.903, "beta": 101.81}, "sites": [["Cu", "2e", 0.1538, 0.25, 0.4139], ["Pd", "2e", 0.4466, 0.25, 0.8471], ["Te", "2e", 0.1469, 0.25, 0.6261], ["Te", "2e", 0.312, 0.25, 0.2293], ["Te", "2e", 0.7843, 0.25, 0.0633]], "relaxed_in": "r²SCAN+rVV10", "starting_structure": "a calculated one from the Alexandria database"}, "values": {"unscreened_plasma_energy_of_free_electrons_eV": 2.77, "least_unscreened_plasma_energy_over_polarisations_eV": 1.75, "polarisation_of_plasmon_and_onset": "in the direction in which the crystal conducts best", "lowest_plasmon_eV": 16.91, "interband_onset_eV": null, "reflectance_percent": {"450 nm": 58, "550 nm": 66, "633 nm": 66, "650 nm": 66}, "permittivity_at_633_nm": {"ε1": -11, "ε2": 21}, "interband_ε2": {"0.5 eV": 64, "0.75 eV": 57, "1 eV": 48, "1.25 eV": 42, "1.5 eV": 31, "2 eV": 19, "3 eV": 6.6, "5 eV": 6.7}, "plasmonic_quality_−ε1/ε2_at_633_nm": 0.55, "colour_CIELAB": {"L*": 85, "a*": -2, "b*": 6, "C*": 6}, "sunlight_absorbed_by_an_opaque_piece_percent": 36, "daylight_through_a_10_nm_film_percent": 26, "width_of_hyperbolic_range_eV": 0.0, "absorption_of_a_small_sphere_in_water_um2_per_um3": {"400 to 700 nm": 24, "700 to 1350 nm": 4.1}, "mean_interband_ε2_from_800_to_2500_nm": 48}, "ground_state": {"method": "r²SCAN+rVV10", "program": "dft", "energy_above_hull_meV_per_atom": 94, "magnetic_order": "none"}, "notes_on_the_results": {"notes": ["The free electrons' plasma energy is 2.77 eV (3.5 along b, 2.8 at 45° from c and 1.8 at 33° from a). The plasmon is given for light polarised in the direction in which the crystal conducts best. That polarisation's ε₁ first rises through zero at 0.75 eV, but with an ε₂ of 44 that is too damped to count as a plasmon. The lowest zero that is sharp, or has little loss, is the plasmon at 16.91 eV.", "Up to 8 eV, the mean ε₂ of the transitions between bands has a local peak of 6.8 at 5.2 eV. For light polarised in the direction in which the crystal conducts best, the ε₂ of the transitions between bands is already over 1 at 0.3 eV, the lowest energy that is looked at, so no onset is given. A clear window, in which it stays under 1 just above the plasmon, is looked for only where the plasmon lies under 5 eV.", "At 633 nm, by axis, ε is −20 + 21i at 31° from c, −7.9 + 24i at 19° from a and −6.2 + 17i along b. Depending on the polarisation, the reflectance runs from 59 to 75%, a contrast of 16 points.", "Between 0.5 and 5 eV, a small sphere of it in water absorbs with its most prominent peak at 3.40 eV, where its cross-section for each volume is 60 μm² per μm³ and ε is −3.9 + 4.7i for the polarisation that absorbs most. The sphere's plasmon needs ε₁ near −3.5 and a small ε₂.", "From 3.38 eV to 6.95 eV, ε₁ is negative for one polarisation and positive for another, and that is the widest of several such stretches. But to count as hyperbolic it has to be larger in size than ε₂ in both, and no such range is 0.05 eV wide. Within that stretch it comes nearest at 3.80 eV, where ε is −1.7 + 5.2i at 44° from a and 1.7 + 5.0i at 32° from c."]}, "run_times": {"this_property": ["r²SCAN+rVV10 single point with independent-particle optics (10 atoms, 252 k-points, 126-point k-mesh for the optics, 166 bands, k·p interpolation between the k-points): 44 s on 16 vCPUs (AMD EPYC)."]}}